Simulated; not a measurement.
{"formula": "Fe2ZnAl", "space_group": "P4/mmm", "property": "magnetic ground state among collinear orders", "method": {"name": "r²SCAN", "program": "dft", "known_error": "On metals of V to Ni other than oxides and halides in our tests, it told rightly whether a magnet has a net moment or is an antiferromagnet in 82 of 96, made strong magnets' net moments 14% too large on average, and gave moments to 13 of 22 that have no magnetic order. Its competing phases and elements may have used any of our builds. Put on one zero, their energies agreed within 0.13 meV per atom in nine of ten, but about one magnetic run in fifty ended in another state."}, "notes": ["The moments are spins alone, and a site's is that within a sphere whose radius is about 0.4 of its atom's shortest bond.", "r²SCAN puts the magnetic metals Cr, Fe and Co too low in energy beside many of their compounds, so one that has been made can seem unstable, most of all where that element is among its competing phases.", "Plain r²SCAN's moments in the antiferromagnetic metals that we tested were about right where the measured ones are large, but 1 to 2 μB too high where those are about 2 μB or less. Plain r²SCAN also gives moments, small or large, to many metals that have no magnetic order."], "caution": "Some of these results are doubtful; see the notes after them.", "structure": {"cell": {"a": 3.643, "c": 3.832}, "sites": [["Fe", "2e", 0, 0.5, 0.5], ["Zn", "1a", 0, 0, 0], ["Al", "1c", 0.5, 0.5, 0]], "relaxed_in": "r²SCAN", "starting_structure": "a calculated one from the Alexandria database"}, "values": {"magnetic_order": "antiferromagnetic", "kind_of_order_is_decided_in_this_method": true, "net_moment_μB_per_formula_unit": 0.0, "site_moments_μB": {"Fe": [2.69, -2.69]}, "list_of_orders": [{"order": "the ground state's order (spins opposed in none of the Fe–Fe pairs at 2.56 Å, none at 3.63 Å and all at 3.86 Å)", "energy_meV_per_magnetic_atom": -56}, {"order": "spins opposed in none of the Fe–Fe pairs at 2.56 Å, none at 3.63 Å and half at 3.86 Å", "energy_meV_per_magnetic_atom": -24}, {"order": "parallel spins", "energy_meV_per_magnetic_atom": 0}, {"order": "spins opposed in half of the Fe–Fe pairs at 2.56 Å, half at 3.63 Å and none at 3.86 Å", "energy_meV_per_magnetic_atom": 161}, {"order": "spins opposed in all of the Fe–Fe pairs at 2.56 Å, none at 3.63 Å and none at 3.86 Å", "energy_meV_per_magnetic_atom": 278}]}, "ground_state": {"method": "r²SCAN", "program": "dft", "energy_above_hull_meV_per_atom": 35}, "notes_on_the_results": {"notes": ["By their coarse meshes of k-points, the list's energies can be several meV off.", "In a separate calculation of its elastic constants at 0 K, a strain lowered the structure's energy, so it came out mechanically unstable. These values are for it undistorted.", "Spins are parallel out to 3.64 Å, and opposed in all of the Fe–Fe pairs at 3.83 Å and in all at 4.62 Å. The spins form alternating (001) layers, 3.8 Å apart.", "This is the lowest state found from 11 collinear starts. The list's distances and energies, per Fe, are from rougher runs with fewer k-points, on the structure relaxed from parallel spins. With the two compared states relaxed and with the full k-points, this state lies 53 meV per Fe below parallel spins. The list leaves out further states, from +169 up."]}}